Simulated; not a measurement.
{"formula": "CsRbNaBi", "space_group": "P6_3mc", "property": "relaxed structure and formation energy", "method": {"name": "r²SCAN+rVV10", "program": "dft"}, "notes": ["A learned potential took the relaxation's first steps, and DFT finished it. No distortion of lower symmetry was looked for, except any that an order of spins or orbitals brings, so the crystal may be unstable against one.", "The hull is built from a list of measured and predicted phases of these elements, in the same method. Most of those were relaxed by a learned potential and then loosely by DFT, which in a few left the potential's cell as it was.", "Without spin–orbit coupling, which lowers free atoms of Tl, Pb, Bi and Po, the cohesive energy is too high.", "The formation energy is relative to bcc Cs, bcc Rb, bcc Na and rhombohedral Bi.", "Without spin–orbit coupling, the gap in r²SCAN+rVV10 of a compound of Pb, Bi or Po can be far wider than the real one, as it is in PbTe and Bi₂Te₃.", "With spin–orbit coupling a gap in r²SCAN+rVV10 is usually too narrow, so it needn't be nearer the real one than the gap without."], "caution": "Some of these results are doubtful; see the notes after them.", "values": {"formation_energy_eV_per_atom": -0.511, "energy_above_hull_meV_per_atom": 10, "cohesive_energy_eV_per_atom": 1.83, "band_gap_eV": 0.37, "gap_is_direct": true, "least_direct_gap_eV": 0.37, "density_g_per_cm3": 4.19, "volume_Å3_per_atom": 44.66, "magnetic_order": "none", "formation_energy_with_spin_orbit_eV_per_atom": -0.506, "band_gap_with_spin_orbit_eV": 0.0, "states_at_fermi_level_with_spin_orbit_per_eV_per_atom": null, "dimensions_of_bonding": 3, "is_polar": true, "nearest_neighbours_Å": {"Na–Bi": 3.36, "Rb–Na": 3.87, "Cs–Bi": 3.93}, "neighbours": {"Cs": "4 Bi (3 at 3.93 and 1 at 4.04 Å), 3 Na at 3.95 Å and 4 Rb (3 at 3.96 and 1 at 3.99 Å)", "Rb": "3 Na at 3.87 Å, 4 Bi (3 at 3.89 and 1 at 4.13 Å) and 4 Cs (3 at 3.96 and 1 at 3.99 Å)", "Na": "3 Bi at 3.36 Å, 3 Rb at 3.87 Å and 3 Cs at 3.95 Å", "Bi": "3 Na at 3.36 Å, 4 Rb (3 at 3.89 and 1 at 4.13 Å) and 4 Cs (3 at 3.93 and 1 at 4.04 Å)"}, "lowest_mixture_of_other_formulas": [{"formula": "Cs2NaBi", "space_group": "P6_3/mmc", "share_of_atoms": 0.333, "formation_energy_eV_per_atom": -0.53, "structure_is_from": "OQMD"}, {"formula": "CsRb2Bi", "space_group": "Fm-3m", "share_of_atoms": 0.333, "formation_energy_eV_per_atom": -0.526, "structure_is_from": "the Materials Project"}, {"formula": "RbNa2Bi", "space_group": "Fm-3m", "share_of_atoms": 0.333, "formation_energy_eV_per_atom": -0.506, "structure_is_from": "the Materials Project"}], "energy_above_that_mixture_meV_per_atom": 10}, "structure": {"cell": {"a": 5.825, "c": 12.158}, "sites": [["Cs", "2b", "1/3", "2/3", 0], ["Rb", "2b", "1/3", "2/3", 0.3278], ["Na", "2a", 0, 0, 0.1707], ["Bi", "2b", "1/3", "2/3", 0.6673]], "relaxed_in": "r²SCAN+rVV10", "before_relaxation": {"source": "a calculated one from the Open Quantum Materials Database", "space_group": "P6_3mc", "cell": {"a": 5.887, "c": 12.442}, "sites": [["Cs", "2b", "1/3", "2/3", 0], ["Rb", "2b", "1/3", "2/3", 0.3243], ["Na", "2a", 0, 0, 0.1679], ["Bi", "2b", "1/3", "2/3", 0.6657]]}}, "notes_on_the_results": {"notes": ["The values with spin–orbit coupling rest on a further run, with no atom moved. All the others leave it out. Its states at the Fermi level have no value with spin–orbit coupling, since the mesh of k-points doesn't resolve so few.", "With a gap as narrow as this crystal's, r²SCAN+rVV10 can put the wrong valley lowest, as it does in Ge.", "Another structure of this formula, one from OQMD in space group P-3m1, lies 6 meV per atom below the crystal. That structure has a formation energy of −0.517 eV per atom and 45.2 Å³ per atom, and is listed with 8 atoms in its primitive cell. On its own mesh of k-points, that structure's gap is 0.4 eV in r²SCAN+rVV10 (a full calculation, which looks between those k-points, may find it up to 1 eV narrower, or closed).", "No moments survive from a start with parallel spins.", "The band gap is direct, at Γ.", "With spin–orbit coupling any gap is at most 0.05 eV."], "on_the_method": {"known_error": "On compounds with a large volume per atom in our tests, it missed measured formation enthalpies by 0.06 eV per atom and volumes by 1.7% on average. Its competing phases and elements may have used any of our builds. Put on one zero, their energies agreed within 0.13 meV per atom in nine of ten, but about one magnetic run in fifty ended in another state."}}, "run_times": {"relaxation_and_ground_state": ["The learned potential PET-MAD, first guess at the structure, which DFT may not use (8 atoms): 17 s on 4 vCPUs (AMD EPYC).", "r²SCAN+rVV10 single point, 4 runs (8 atoms): from 13 s (50 k-points) to 27 s (32 k-points, spin-polarised) on 4 vCPUs (Intel Xeon), summing to 77 s.", "r²SCAN+rVV10 relaxation (8 atoms, 75 k-points, 6 steps): 28 s on 4 vCPUs (Intel Xeon).", "r²SCAN+rVV10 relaxation (8 atoms, 147 k-points, 4 steps): 13 s on 16 vCPUs (Intel Xeon).", "r²SCAN+rVV10 single point with band energies (8 atoms, 81 k-points, bands at 56 k-points): 13 s on 16 vCPUs (Intel Xeon).", "r²SCAN+rVV10 single point with band energies (8 atoms, 81 k-points, bands at 3 k-points): 19 s on 4 vCPUs (Intel Xeon).", "r²SCAN+rVV10+SOC single point with band energies (8 atoms, 50 k-points, bands at 9 k-points): 14 s on 16 vCPUs (Intel Xeon).", "r²SCAN+rVV10+SOC single point with density of states (8 atoms, 75 k-points, 600-point k-mesh for the density of states): 83 s on 16 vCPUs (Intel Xeon).", "Together these used 42 vCPU-minutes."]}}